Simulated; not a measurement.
{"film": "amorphous Ga–Zn oxide (Ga:Zn = 1:2)", "defect": "two H in an oxygen vacancy", "method": "Plane-wave PAW DFT in VASP 6.6.1, with the potentials In_d, Ga_d_GW, Zn, O and H, at 450 eV, in a periodic amorphous cell of about 72 metal atoms, made self-consistent at the one k-point (¼, ¼, ¼). Each run begins with a rough one in PBEsol, which in a charged cell gives a BRMIX warning, as it starts from neutral atoms. Every run is a single point at a structure that r²SCAN relaxed in our DFT code, in a cell that a learned potential had quenched. A defect's structure is a minimum from a search about one site. It needn't be the lowest there, nor its charge the stable one. The cell has one defect for about 100 O, and a uniform background cancels any charge. Its O are matched to the perfect film's by the least movement, which also names any vacant site, and a distance from the defect is from the nearest of that site and its H. r²SCAN and LAK are meta-GGAs, and HSE06 is a screened hybrid. A quadrupole coupling, as NMR sees it, is C_Q = eQV_zz/h, where V_zz is the largest principal value in size of the electric field gradient at the nucleus, with the atoms at rest and no spin. η is that tensor's asymmetry, from 0 to 1, and near 1 the sign of C_Q means little. Q is 2.85783 for ²H, −25.58 for ¹⁷O, 772 for ¹¹⁵In, 107 for ⁷¹Ga and 122 for ⁶⁷Zn, in mb (Pyykkö, Mol. Phys. 116, 1328, 2018), the last good to 8%. The cores are frozen, so their polarisation is left out. The atoms described are any H, any hydroxyl's O, the nearest metal to any H on metal and, where electrons are trapped, the nearby metal or pair of metals whose spheres gain most s electrons in r²SCAN. Beside an H, those must also match the metals that hold the electrons in our DFT code. If that leaves no O or no metal, the most changed one is added, which is that within 4 Å whose 1s level the defect moves most, up or down. In, Ga and Zn count as bonded to O within 2.65, 2.35 and 2.5 Å, and to H within 2.45, 2.2 and 2.25, and H to O within 1.3.", "film's_making": "The film is modelled by 7 cubic, periodic and stoichiometric cells of 156 atoms, with no surface and no hydrogen of their own. A learned potential cooled each from a melt, at 30 K/ps from 1,900 to 700 K, at no pressure. Most compositions were cooled more slowly, but those like this one then tend to crystallise. 1 more of this film's cells was dropped for beginning to crystallise. r²SCAN relaxed the cells to zero pressure, though a cube keeps a shear stress of about 1 GPa, and aged them: it put a vacancy (neutral, and +2) or a proton at each O, or a hydride beside each metal atom, relaxed, undid that and relaxed again, and kept any form that was over 0.04 eV lower with no O–O or metal–metal bond. A wider search can still find lower ones. A sputtered or ALD film isn't made so, and its structure may differ.", "known_errors": "Against PySCF's r²SCAN with all electrons in 11 small molecules, the gradients at In, Ga and Zn were on average 10 to 12% too small with the usual potentials, and 2 to 4% with semicore ones, which free the next s and p shells. With either they were about 4% too small at O, and 3% too large at H. In four cells of amorphous InGaZnO₄, semicore potentials raised In's by 10%, Ga's by 9% and Zn's by 4%. No value here is corrected for that. In five defects' cells with the usual potentials, a cutoff of 600 eV or four k-points moved an element's in r²SCAN by under 1% on average. No larger cell was tried, and no second code has repeated a film.", "lab_check": "Against seven measured couplings of Zn, Ga and O in crystalline oxides and hydroxides, r²SCAN's median miss was 20%, which misses our bar of 15%, LAK's 20% and HSE06's 18%. r²SCAN's were 20 to 26% too small at three Ga, 43% at the one Zn, and up to 17% too large at three O. With semicore potentials, which we tried afterwards, its median miss was 18%. We found none at In or H, or in a film.", "series": "Quadrupole couplings: pairs of H in oxygen vacancies in amorphous Ga–Zn oxide (Ga:Zn = 1:2)", "cell": {"name": "cell 3, site 113", "atoms_with_no_defect": "Ga24 Zn48 O84", "side_Å": 12.61, "film's_density_g/cm³": 5.14}, "charge": "0", "hydrogen_is": "two H on metals", "metals_about_the_vacant_site_in_the_perfect_film": "GaZn3", "atoms_within_4_Å_of_the_defect_or_described_below,_by_their_numbers_in_this_cell,_xyz_in_Å": "the vacant site: -0.21 1.02 -0.89; H 155: 0.00 0.00 0.00; H 156: -0.50 1.38 -1.46; Ga 0: -0.67 2.66 -2.31; Zn 36: -1.45 -0.54 -0.61; Zn 54: -0.68 0.91 1.34; Zn 30: 1.56 -0.46 -1.01; O 83: 1.88 -1.49 0.57; Zn 25: 0.25 -2.56 0.74; O 129: -2.33 2.30 -3.20; O 91: 0.88 2.76 -3.37; O 125: -2.59 0.02 1.03; O 102: -1.65 2.54 1.02; O 82: -0.86 4.24 -1.37; O 108: -2.54 -0.54 -2.12; O 139: -1.60 -2.42 0.04; O 145: 0.21 0.47 2.88; O 138: 1.12 -0.93 -2.78; Ga 12: -2.45 0.47 -3.66; O 134: 1.05 3.37 0.66; Zn 64: 1.68 -0.76 2.52; O 118: 2.92 0.86 -1.09; Zn 63: 2.47 2.22 -2.33; Ga 19: -0.66 3.96 0.46; O 106: -0.94 0.11 -4.65; O 89: 0.33 -2.25 2.63; Zn 60: -0.31 -1.56 -3.79; O 88: 3.02 0.78 2.17; Ga 22: -3.28 1.71 1.24; Zn 40: -3.01 -1.90 1.38; Zn 58: 2.24 2.60 1.96; Zn 29: 0.97 1.65 -5.15; Zn 31: 3.94 0.44 0.47", "nuclei": [{"nucleus": "²H of atom 155", "is": "an H on metal", "neighbours_(and_how_many_O_each_metal_has)": "Zn at 1.67 Å (3 O), Zn at 1.76 Å (3 O), Zn at 1.92 Å (3 O); nearest O at 2.46 and 2.78 Å; H at 2.07 Å", "C_Q_MHz": {"r²SCAN": -0.046, "LAK": -0.047, "HSE06": -0.049}, "η": {"r²SCAN": 0.16, "LAK": 0.17, "HSE06": 0.14}}, {"nucleus": "²H of atom 156", "is": "an H on metal", "neighbours_(and_how_many_O_each_metal_has)": "Ga at 1.54 Å (3 O); nearest O at 2.68 and 2.73 Å; H at 2.07 Å", "C_Q_MHz": {"r²SCAN": 0.084, "LAK": 0.088, "HSE06": 0.085}, "η": {"r²SCAN": 0.04, "LAK": 0.04, "HSE06": 0.04}}, {"nucleus": "¹⁷O of atom 134", "is": "the most changed O within 4 Å", "neighbours_(and_how_many_O_each_metal_has)": "Ga at 1.82 Å (4 O), Zn at 1.91 Å (5 O), Zn at 1.91 Å (4 O)", "from_the_defect_Å": 3.08, "in_the_perfect_film": "Ga at 1.88 Å (4 O), Zn at 1.96 Å (5 O), Zn at 1.98 Å (4 O), Zn at 2.17 Å (4 O)", "moved_from_there_Å": 0.16, "in_the_perfect_film_in_r²SCAN": {"C_Q_MHz": 4.88, "η": 0.35}, "C_Q_MHz": {"r²SCAN": 4.3, "LAK": 3.95, "HSE06": 4.5}, "η": {"r²SCAN": 0.73, "LAK": 0.75, "HSE06": 0.72}}, {"nucleus": "⁶⁷Zn of atom 36", "is": "the nearest metal to an H on metal", "neighbours": "O at 1.86, 1.99 and 2.07 Å; H at 1.67 Å; nearest metal Zn at 2.56 Å", "from_the_defect_Å": 1.67, "in_the_perfect_film": "O at 1.92, 1.93, 1.99 and 2.05 Å; nearest metal Zn at 2.78 Å", "moved_from_there_Å": 0.19, "in_the_perfect_film_in_r²SCAN": {"C_Q_MHz": 24.3, "η": 0.53}, "C_Q_MHz": {"r²SCAN": -26.4, "LAK": -26.8, "HSE06": -27.4}, "η": {"r²SCAN": 0.64, "LAK": 0.66, "HSE06": 0.63}}, {"nucleus": "⁷¹Ga of atom 0", "is": "the nearest metal to an H on metal", "neighbours": "O at 1.84, 1.87 and 1.92 Å; H at 1.54 Å; nearest metal Ga at 3.06 Å", "from_the_defect_Å": 1.54, "in_the_perfect_film": "O at 1.84, 1.84, 1.91 and 1.92 Å; nearest metal Ga at 3.09 Å", "moved_from_there_Å": 0.31, "in_the_perfect_film_in_r²SCAN": {"C_Q_MHz": 13.0, "η": 0.72}, "C_Q_MHz": {"r²SCAN": -20.7, "LAK": -20.6, "HSE06": -21.0}, "η": {"r²SCAN": 0.68, "LAK": 0.69, "HSE06": 0.7}}], "other_atoms_within_4_Å": {"columns": "the atom (and its neighbours), its distance from the defect in Å, C_Q in MHz in the perfect film in r²SCAN, the same here in r²SCAN, LAK and HSE06, and η here in r²SCAN", "rows": ["Zn 54 (3 O and 1 H, was 4 O) 1.76 -28.3 -30.8 -30.9 -32.2 0.90", "Zn 30 (3 O and 1 H, was 4 O) 1.92 18.3 37.9 38.3 38.7 0.24", "O 83 (Zn4) 2.47 -2.02 -1.50 -1.46 -1.55 0.70", "Zn 25 (4 O) 2.67 -15.6 -15.9 -16.2 -16.7 0.58", "O 129 (Ga3) 2.68 5.85 5.73 5.29 5.95 0.25", "O 91 (GaZn3) 2.73 2.93 2.42 2.34 2.53 0.85", "O 125 (GaZn3, was GaZn2) 2.78 4.33 -3.15 -2.89 -3.32 0.95", "O 102 (Ga2Zn) 2.83 -5.17 5.30 4.92 5.49 0.69", "O 82 (Ga2Zn) 2.87 5.61 5.19 4.86 5.38 0.35", "O 108 (GaZn2, was GaZn3) 2.87 -3.41 4.70 4.31 4.89 0.68", "O 139 (Zn4) 2.90 2.91 2.52 2.30 2.64 0.48", "O 145 (GaZn2) 2.92 4.29 4.38 4.06 4.56 0.57", "O 138 (GaZn2) 3.03 5.24 5.59 5.15 5.78 0.11", "Ga 12 (4 O) 3.08 -9.5 -8.3 -8.5 -8.9 0.92", "Zn 64 (5 O) 3.12 14.7 12.0 12.1 12.0 0.56", "O 118 (Zn3) 3.14 4.12 4.25 3.93 4.42 0.81", "Zn 63 (4 O) 3.21 -25.5 31.4 32.1 32.1 0.91", "Ga 19 (4 O) 3.21 12.0 -3.0 -3.0 -3.2 0.60", "O 106 (GaZn2, was GaZn3) 3.46 -2.52 -2.57 -2.38 -2.73 0.23", "O 89 (GaZn3) 3.48 3.33 3.41 3.24 3.49 0.75", "Zn 60 (3 O, was 4 O) 3.75 37.8 55.0 55.5 55.8 0.54", "O 88 (GaZn3) 3.79 -2.60 -2.64 -2.58 -2.74 0.62", "Ga 22 (4 O) 3.80 -13.4 -15.0 -14.9 -15.6 0.55", "Zn 40 (4 O) 3.82 -21.9 -16.7 -16.9 -17.4 0.49", "Zn 58 (4 O) 3.95 18.5 -19.4 -19.6 -20.2 0.97", "Zn 29 (4 O, was 5 O) 3.98 21.1 18.6 19.0 18.9 0.50", "Zn 31 (4 O) 4.00 -14.7 -12.4 -12.5 -12.9 0.88"]}, "run_times": ["r²SCAN ground state, with core levels and field gradients, in VASP, 2 runs (156 to 157 atoms): 485 to 522 s each on 16 vCPUs (AMD EPYC).", "LAK ground state, with core levels and field gradients, in VASP (157 atoms): 863 s on 16 vCPUs (AMD EPYC).", "HSE06 ground state, with core levels and field gradients, in VASP (157 atoms): 2,380 s on 16 vCPUs (Intel Xeon)."]}